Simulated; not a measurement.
{"formula": "Tl2BaRuF8", "space_group": "P2/m", "property": "refractive index and optical absorption", "method": {"name": "r²SCAN by independent particles, moved to HSE06's gap, without excitons, local fields, phonons or spin–orbit coupling", "program": "our DFT code", "known_error": "We have no test on magnets, and in our tests on 54 other crystals with direct gaps over 1.2 eV, it missed the refractive index measured below the gap by 3% on average."}, "notes": ["Spin–orbit coupling, which is left out, may change the gap and this spectrum.", "The onsets share the error of HSE06's gap. In our one test on a magnet of a 4d or 5d metal HSE06's gap was about 2 eV wider than the measured one, and in 44 magnetic insulators of 3d metals it missed by 0.7 eV on average.", "The remaining notes are on the crystal's structure and ground state.", "The magnetic orders were compared without spin–orbit coupling, which is strong on Ru, and can change which is lowest.", "r²SCAN can choose the wrong magnetic order, or give one to a crystal that really has none."], "caution": "Some of these results are doubtful; see the notes after them.", "structure": {"cell": {"a": 4.514, "b": 7.799, "c": 6.36, "beta": 95.07}, "sites": [["Tl", "2i", 0, 0.2608, 0], ["Ba", "1g", 0.5, 0, 0.5], ["Ru", "1h", 0.5, 0.5, 0.5], ["F", "2m", -0.0066, 0, 0.2602], ["F", "2n", 0.1365, 0.5, 0.3339], ["F", "4o", 0.3997, 0.3107, 0.6857]], "relaxed_in": "r²SCAN", "starting_structure": "a calculated one from the Alexandria database"}, "values": {"refractive_index_at_long_wavelengths": 1.71, "electronic_permittivity": 2.92, "refractive_index_at_589_nm": 1.74, "refractive_index_at_589_nm_by_polarisation": {"at 37° from a": 1.69, "along b": 1.75, "at 42° from c": 1.8}, "birefringence_at_long_wavelengths": 0.088, "birefringence_at_589_nm": 0.107, "abbe_number": null, "onset_of_direct_absorption_at_1_per_μm_eV": 3.63, "onset_above_band_gap_eV": 0.99, "onset_of_direct_absorption_at_10_per_μm_eV": 3.86, "direct_absorption_at_589_nm_per_μm": 0, "efficiency_of_an_ideal_solar_cell_0.5_μm_thick_by_direct_absorption_percent": 2.3}, "ground_state": {"method": "r²SCAN", "program": "our DFT code", "energy_above_hull_meV_per_atom": 68, "magnetic_order": "antiferromagnetic"}, "repeats": [{"of": "an absorption spectrum", "report": ["Where the record gives no value, any figure that this repeat has for it isn't a value either.", "Optical spectrum by independent particles, in VASP with r²SCAN, on the structure that r²SCAN relaxed in our DFT code, without excitons, local fields, phonons or spin–orbit coupling. It takes from our DFT code what the highest bands add to ε₁. VASP's own direct gap at our DFT code's k-point is 0.90 eV, against 0.90 in our DFT code. VASP's spectrum is moved to the first run's gaps in HSE06, which weren't repeated here.", "It gives: Kane energy of the transition across the least direct gap, 0.00 eV; photon energy at which absorption reaches 1 per μm, 3.66 eV; height of the onset of absorption above the band gap, 1.02 eV; absorption coefficient at 589 nm, 0.00 per μm; refractive index at 589 nm, 1.75; birefringence at 589 nm, 0.106; electronic permittivity by independent particles, 2.93; long-wave birefringence by independent particles, 0.088; limiting solar efficiency of a film 500 nm thick, 2.2%."]}], "notes_on_the_results": {"notes": ["Every transition is moved up by 1.76 eV, which makes the least direct gap 2.65 eV, as in HSE06. That is also its band gap, to within 0.02 eV.", "The transition across r²SCAN's least direct gap is forbidden or nearly so: its Kane energy 2|p|²/m is under 0.01 eV. No transition at that point up to 3.0 eV higher has a mean Kane energy of 1 eV.", "Direct absorption that is under 1 per μm, but can still matter in a thick piece, begins at the least direct gap of 2.65 eV.", "Some polarisation reaches 1 per μm at 2.75 eV, and each has done so by 3.68 eV. But they don't all reach it at once until 4.41 eV.", "Up to 10 eV, the mean ε₂, smoothed by 0.1 eV, has peaks of 0.76 at 3.8 eV, 0.49 at 4.6 eV, 1.4 at 6.2 eV and 2.4 at 7.4 eV.", "The mean index rises by 0.0319 from 656 to 486 nm, for an Abbe number of 23.4, which doesn't count, since the crystal absorbs at or near those wavelengths.", "Sunlight (AM1.5G) offers 4.6 mA/cm² above the band gap of 2.64 eV, of which a film 500 nm thick on a mirror, with no reflection at its front, absorbs 1.1. With only the radiative loss of a perfect absorber with that gap, a film's efficiency would be 2.3%. That is as uncertain as the absorption near the edge.", "The shift exceeds the gap that it corrects, so the strength of the absorption near the edge is uncertain. Where that absorption is strong, the index is uncertain too, even at long wavelengths. In a magnet one shift for all transitions is crude, and those within an ion's own shell, which colour many such crystals, are missing. With Tl, spin–orbit coupling could lower the edge by anything from almost nothing to about 1.2 eV, and no value from this spectrum is corrected for that. If p, d or f levels of Tl form a band edge, spin–orbit coupling mixes them, which can brighten a weak or forbidden transition, though not one that parity forbids, and can shrink the spread between polarisations.", "The remaining notes are on the crystal's structure and ground state.", "Without a U, the gap in r²SCAN of a compound with moments on an open d shell can be several times too narrow."]}, "run_times": {"this_property": ["Our DFT code, HSE06 single point with band energies (24 atoms, 20 k-points, bands at 6 k-points, spin-polarised): 79 s on 16 vCPUs (Intel Xeon).", "Our DFT code, r²SCAN single point with independent-particle optics (24 atoms, 96 k-points, 216 bands, k·p interpolation between the k-points, spin-polarised): 58 s on 16 vCPUs (AMD EPYC).", "Our DFT code, r²SCAN single point with independent-particle optics (24 atoms, 96 k-points, 1 k-point for the optics, 53 empty bands, spin-polarised): 44 s on 16 vCPUs (Intel Xeon).", "Together these used 48 vCPU-minutes."]}}